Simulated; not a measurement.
{"formula": "Cs2AuF4", "space_group": "P4/mmm", "property": "electric field gradients and quadrupole couplings", "method": {"name": "r²SCAN", "program": "dft", "known_error": "These runs use the DFT code's usual PAW data, as the ground state did."}, "notes": ["The gradients are for atoms at rest. Vzz is the tensor's principal value of largest size. A coupling is the size of eQVzz/h, for the isotope's tabulated quadrupole moment Q (Stone, IAEA, INDC(NDS)-0833, 2021).", "Spin–orbit coupling is left out, which can move the gradients at and beside Au. In our tests it moved some heavy elements' by next to nothing, and Bi's in Bi₂Se₃ by over half.", "The gradients are those of the magnetic state, whose order, uneven filling of the orbitals or slight distortion can give a site a gradient or an asymmetry that the structure's symmetry forbids. Where it makes a site's atoms differ, the largest is given. An NQR line leaves out the hyperfine field of that order, which would split it.", "The remaining notes are on the crystal's structure and ground state.", "r²SCAN can choose the wrong magnetic order, or give one to a crystal that really has none."], "caution": "The crystal's structure or ground state is in some doubt; see the notes after the results.", "values": {"sites": {"Cs": {"Vzz_1e21_V_per_m2": 2.76, "asymmetry": 0.19, "isotope": "133Cs", "quadrupole_coupling_size_MHz": 0.229, "highest_NQR_line_MHz": 0.049}, "Au": {"Vzz_1e21_V_per_m2": 23.2, "asymmetry": 0.0, "Vzz_axis": "along c", "isotope": "197Au", "quadrupole_coupling_size_MHz": 307, "highest_NQR_line_MHz": 154}, "F": {"Vzz_1e21_V_per_m2": 13.6, "asymmetry": 0.06}}}, "structure": {"cell": {"a": 6.752, "c": 3.904}, "sites": [["Cs", "2e", 0, 0.5, 0.5], ["Au", "1a", 0, 0, 0], ["F", "4j", 0.2191, 0.2191, 0]], "relaxed_in": "r²SCAN", "starting_structure": "a calculated one from the Alexandria database"}, "ground_state": {"method": "r²SCAN", "program": "dft", "energy_above_hull_meV_per_atom": 39, "magnetic_order": "antiferromagnetic"}, "notes_on_the_results": {"notes": ["By Löwdin's projections in the DFT code, Au's d orbitals hold 9.23 electrons, and dxy + dx²−y² − (dxz + dyz)/2 − dz² is −0.44, with z along the axis of Vzz. These counts move charge from anions to cations, so they compare only between sites with like neighbours, and to about 0.03 electron. A positive imbalance makes Vzz more positive, but uneven p orbitals, which aren't counted, often outweigh it.", "The gradient at Au is less sure than the known error says. Those of linear gold(I) were 11 to 38% too small, and those of square-planar gold(III) up to 1.9 mm/s off, most of all where the measured one is near zero.", "The remaining notes are on the crystal's structure and ground state.", "Learned potentials relaxed some other structures of this formula and put them higher, and DFT didn't calculate them, so one may still be lower.", "Without a U, the gap in r²SCAN of a compound with moments on an open d shell can be several times too narrow."]}, "run_times": {"this_property": ["r²SCAN single point with electric field gradients (14 atoms, 5×5×5 k-mesh, spin-polarised): 36 s on 4 vCPUs (Intel Xeon).", "r²SCAN single point (14 atoms, 5×5×5 k-mesh, spin-polarised): 33 s on 4 vCPUs (Intel Xeon).", "Together these used 4.6 vCPU-minutes."]}}